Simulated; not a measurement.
{"formula": "AcCrO3", "space_group": "Pm-3m", "property": "relaxed structure and formation energy", "method": {"name": "r²SCAN+U (U = 1 eV on Cr)", "program": "dft", "known_error": "On oxides and halides with a U in our tests, it missed measured formation enthalpies by 0.03 eV per atom and volumes by 1% on average."}, "notes": ["A learned potential took the relaxation's first steps, and DFT finished it. No distortion of lower symmetry was looked for, except any that an order of spins or orbitals brings, so the crystal may be unstable against one.", "The values with spin–orbit coupling rest on a further run, with no atom moved and the spins started along c. All the others leave it out.", "The hull is built from a list of measured and predicted phases of these elements, in the same method. Most of those were relaxed by a learned potential and then loosely by DFT, which in a few left the potential's cell as it was.", "The energies of the metals with a U, and of O₂, F₂ and Cl₂, each have a shift that is fitted to measured formation enthalpies.", "The formation energy is relative to Cr's fitted energy, fcc Ac and O₂'s fitted energy.", "The relaxed crystal is itself among the listed phases, one from the Materials Project.", "Actinium has no stable isotope, so this crystal is radioactive.", "Its gap is called direct or indirect in the zone of the magnetic cell, which is twice as large as the crystal's primitive cell and folds its bands.", "In our tests on oxides, the gap in r²SCAN with a U missed measured ones by 0.5 eV on average, and was about as often too wide as too narrow.", "r²SCAN+U can choose the wrong magnetic order, or give one to a crystal that really has none."], "structure": {"cell": {"a": 3.939}, "sites": [["Cr", "1a", 0, 0, 0], ["Ac", "1b", 0.5, 0.5, 0.5], ["O", "3d", 0.5, 0, 0]], "relaxed_in": "r²SCAN+U (U = 1 eV on Cr)", "before_relaxation": {"source": "a calculated one from the Materials Project", "space_group": "Pm-3m", "cell": {"a": 3.944}, "sites": [["Cr", "1a", 0, 0, 0], ["Ac", "1b", 0.5, 0.5, 0.5], ["O", "3d", 0.5, 0, 0]]}}, "values": {"formation_energy_eV_per_atom": -3.196, "energy_above_hull_meV_per_atom": 0, "band_gap_eV": 2.92, "gap_is_direct": false, "least_direct_gap_eV": 2.94, "density_g_per_cm3": 8.88, "volume_Å3_per_atom": 12.23, "magnetic_order": "antiferromagnetic", "kind_of_order_is_decided_in_this_method": true, "net_moment_μB_per_formula_unit": 0.0, "formation_energy_with_spin_orbit_eV_per_atom": -3.19, "band_gap_with_spin_orbit_eV": 2.9, "dimensions_of_bonding": 3, "is_polar": false, "nearest_neighbours_Å": {"Cr–O": 1.97, "Ac–O": 2.79}, "neighbours": {"Cr": "6 O at 1.97 Å [CrO₆ octahedron]", "Ac": "12 O at 2.79 Å [AcO₁₂ cuboctahedron]", "O": "2 Cr at 1.97 Å (180° apart) and 4 Ac at 2.79 Å"}, "shortest_distances_of_other_pairs_Å": {"Cr–Ac": 3.41, "Cr–Cr": 3.94, "Ac–Ac": 3.94}, "lowest_mixture_of_other_formulas": [{"formula": "Ac2O3", "space_group": "P-3m1", "share_of_atoms": 0.5, "formation_energy_eV_per_atom": -3.688, "structure_is_from": "the Materials Project"}, {"formula": "Cr2O3", "space_group": "R-3c", "share_of_atoms": 0.5, "formation_energy_eV_per_atom": -2.375, "structure_is_from": "the Materials Project"}], "energy_above_that_mixture_meV_per_atom": -164}, "notes_on_the_results": {"notes": ["Through its 6 O, Cr shares faces with 8 Ac, and corners with 6 Cr (Cr–O–Cr 180°). Through its 12 O, Ac shares faces with 8 Cr and 6 Ac, and corners with 12 Ac.", "Another structure of this formula, one built by analogy with a form of LaCrO₃, in space group R-3c, lies 1 meV per atom below the crystal, which counts as a tie, and has nearly the same volume.", "Occupations of the d shells' natural orbitals, out of 1 for each spin, with U = 1 eV on Cr: Cr, majority 0.98 × 3, 0.30 × 2 and minority 0.23 × 2, 0.11 × 3."]}, "run_times": {"relaxation_and_ground_state": ["r²SCAN+U single point, 8 runs: from 3 s (5 atoms, 128 k-points, light settings) to 13 s (10 atoms, 7×7×7 k-mesh, spin-polarised) on 4 vCPUs, summing to 65 s.", "r²SCAN+U relaxation, 2 runs (spin-polarised): 10 s (5 atoms, 128 k-points, 3 steps) and 20 s (10 atoms, 4×4×4 k-mesh, 4 steps) on 4 vCPUs (Intel Xeon).", "r²SCAN+U single point with band energies, 3 runs (10 atoms, spin-polarised): from 10 s (7×7×7 k-mesh, bands at 6 k-points) to 18 s (7×7×7 k-mesh, bands at 33 k-points) on 4 vCPUs (Intel Xeon), summing to 42 s.", "r²SCAN+U+SOC single point with band energies (10 atoms, 4×4×4 k-mesh, bands at 7 k-points): 70 s on 4 vCPUs (Intel Xeon).", "Together these used 14 vCPU-minutes."]}}